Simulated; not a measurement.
{"material": "amorphous Zr₇₅Hf₁₉Al₆ oxide", "family": "amorphous high-κ oxides", "design": {"base": "Zr", "second": "Hf", "second_percent": 19, "third": "Al", "third_percent": 6, "fourth": null, "fourth_percent": 0, "nitrogen": 0}, "nominal_atomic_percent": {"Al": 2.02, "Hf": 6.4, "O": 66.33, "Zr": 25.25}, "method": "One cell of this glass, which learned potentials quenched from the melt and DFT then relaxed. One cell's values scatter about the glass's. Springs kept the hot anions from pairing. So fast a quench leaves more disorder than a real glass has, and the composition may really crystallise or unmix. VASP then calculated the cells in r²SCAN+rVV10 at one k-point, without spin. A cell counts as relaxed if no force is over 0.15 eV/Å. A learned potential proposes how the ions follow a strain or a field, and directions in which it slides are pinned. That can leave one cell's modulus a fifth too high. The moduli are Voigt's averages, an upper bound. Neighbours are counted within 1.32 times the cation's usual distance to its three nearest anions, and their means are over the cations. The mean bond length averages each kind of bond's median. The formation energy is from the elements' crystals and molecules, whose runs had their own cutoff and k-meshes, with no correction. The electrons' responses are plain r²SCAN's. The spectrum is of independent electrons on a finer mesh, with the empty bands raised by HSE06's shift. Tauc's line is fitted where α is 30,000 to 200,000 per cm, and no gap is given where it ends well below the cells' lowest transitions. The index is at 633 nm, from ε∞ in a finite field, with that spectrum's dispersion.", "check_against_measurements": {"summary": "Against measurements on dense films and bulk glasses of oxides and oxynitrides, this method's mean error, and its root-mean-square error in a change, were: density 1% low and 5% (45 cases); Young's modulus 18% low and 21% (29 cases); index 1% high and 3% (34 cases); dielectric constant κ 3% low and 37% (76 cases); Tauc gap 13% low and 23% (31 cases, and 1 with no value). Over amorphous materials of all sorts, they were 1% high and 2% for 50 bond lengths, and 1% high and 13% for 53 coordination numbers. No formation energy or thermal conductivity was compared.", "properties": {"density": {"bar": "met", "least_change_taken_as_resolved": "12%"}, "Young's modulus": {"bar": "missed, with an error in a change of 21% (23% among films), against a bar of 11% and 64% for predicting no change", "least_change_taken_as_resolved": "26%"}, "refractive index": {"bar": "missed, with an error in a change of 4.1% among films, against a bar of 3.5% and 19% for predicting no change", "least_change_taken_as_resolved": "7%"}, "dielectric constant κ": {"bar": "missed, with an error in a change of 37% (45% among films), against a bar of 15% and 90% for predicting no change", "least_change_taken_as_resolved": "57%"}, "Tauc gap": {"bar": "missed, with an error in a change of 23%, against a bar of 9% and 39% for predicting no change", "least_change_taken_as_resolved": "26%"}, "mean bond length": {"bar": "missed, with an error in a change of 2.7% among films, against a bar of 2% and 22% for predicting no change", "least_change_taken_as_resolved": "4%"}, "mean coordination number": {"bar": "missed, with an error in a change of 13% (15% among films), against a bar of 10% and 69% for predicting no change", "least_change_taken_as_resolved": "17%"}}}, "known_limit": "In the comparison with measurements, five of nine films with much La or Zr had a calculated κ of 1.6 to 1.8 times the measured one, though two of LaLuO₃ had a third too little. So a rise in κ that comes from adding either may not be real.", "atoms_in_the_cell": {"Al": 2, "Hf": 6, "O": 65, "Zr": 25}, "density_g_per_cm3": 6.221, "youngs_modulus_gpa": 136.542, "mean_coordination": 6.545, "mean_bond_length_angstrom": 2.129, "formation_energy_ev_per_atom": -3.647, "static_dielectric_constant": 23.803, "refractive_index": 2.171, "tauc_gap_ev": 5.105, "bulk_modulus_gpa": 138.802, "shear_modulus_gpa": 51.099, "electronic_dielectric_constant": 4.559, "hse06_gap_between_levels_at_gamma_ev": 5.162, "failures": [], "structure_from_the_learned_potential": {"cubic_cell_side_angstrom": 10.598, "positions_angstrom": {"Al": [[8.103, 9.377, 3.198], [2.848, 3.542, 6.845]], "Hf": [[4.535, 6.276, 9.908], [7.86, 1.254, 8.758], [9.345, 2.538, 1.575], [2.657, 7.168, 4.471], [0.932, 9.743, 3.3], [2.232, 9.152, 9.236]], "O": [[5.686, 2.066, 9.764], [9.485, 0.211, 9.359], [7.46, 3.218, 8.245], [2.576, 4.73, 8.138], [7.24, 2.283, 2.415], [5.446, 9.938, 1.396], [1.151, 8.473, 0.176], [0.232, 5.431, 8.131], [4.531, 0.592, 6.997], [10.223, 8.402, 2.191], [5.65, 8.943, 6.311], [2.63, 5.678, 0.177], [8.082, 4.182, 5.894], [2.914, 3.635, 5.122], [1.947, 10.118, 7.501], [10.585, 6.016, 0.162], [2.176, 2.947, 2.843], [2.585, 0.013, 2.26], [8.682, 4.36, 1.054], [0.093, 2.962, 8.861], [0.186, 3.37, 5.791], [8.856, 8.214, 10.421], [7.878, 1.539, 4.883], [8.722, 7.719, 7.301], [4.842, 7.476, 3.64], [5.373, 4.757, 0.61], [1.278, 5.851, 5.478], [7.027, 0.232, 7.265], [2.397, 8.232, 2.627], [8.138, 10.222, 1.527], [6.398, 9.871, 3.912], [3.982, 10.282, 9.371], [3.246, 7.473, 8.829], [8.489, 5.293, 8.844], [3.513, 6.941, 6.21], [9.55, 10.189, 4.082], [6.806, 10.32, 9.789], [5.886, 7.89, 9.241], [4.905, 7.397, 0.953], [4.408, 1.907, 1.73], [0.539, 3.147, 0.842], [3.155, 9.281, 4.782], [9.274, 1.883, 7.242], [7.275, 6.3, 0.493], [0.839, 8.299, 4.826], [7.381, 7.874, 2.324], [7.682, 5.507, 3.193], [7.999, 2.176, 0.023], [5.78, 2.815, 5.215], [9.658, 3.036, 3.522], [2.189, 1.978, 7.327], [0.051, 5.675, 2.773], [1.319, 0.345, 10.014], [2.723, 2.722, 10.092], [2.535, 5.667, 3.11], [4.482, 3.188, 7.446], [1.218, 0.783, 4.623], [8.244, 8.171, 4.677], [10.208, 10.478, 6.606], [6.069, 5.866, 5.849], [5.448, 4.324, 3.269], [4.301, 0.869, 4.297], [5.755, 5.193, 8.722], [0.697, 7.985, 8.067], [0.115, 0.7, 1.807]], "Zr": [[5.582, 9.572, 8.21], [0.452, 1.016, 8.211], [9.453, 3.963, 7.41], [6.143, 0.654, 5.436], [6.802, 8.559, 0.423], [4.126, 2.864, 3.588], [8.968, 6.378, 1.773], [1.967, 6.502, 7.354], [9.845, 1.477, 5.202], [4.243, 9.591, 2.982], [1.032, 4.317, 4.076], [2.798, 0.319, 5.859], [9.586, 6.991, 8.924], [7.386, 3.587, 4.024], [1.191, 4.374, 9.852], [6.325, 7.626, 5.081], [2.094, 1.725, 1.215], [6.16, 4.255, 6.945], [3.97, 1.756, 8.822], [6.236, 1.19, 1.001], [7.159, 4.321, 10.136], [1.496, 6.71, 1.539], [5.851, 6.015, 2.18], [10.101, 9.782, 0.482], [9.776, 8.693, 5.909]]}}, "structure_relaxed_by_dft": {"cubic_cell_side_angstrom": 10.587, "positions_angstrom": {"Al": [[8.104, 9.365, 3.193], [2.843, 3.538, 6.839]], "Hf": [[4.525, 6.262, 9.889], [7.849, 1.249, 8.747], [9.333, 2.528, 1.582], [2.675, 7.157, 4.465], [0.93, 9.735, 3.307], [2.232, 9.149, 9.234]], "O": [[5.691, 2.047, 9.75], [9.476, 0.195, 9.341], [7.452, 3.211, 8.239], [2.581, 4.73, 8.122], [7.241, 2.29, 2.414], [5.431, 9.917, 1.382], [1.139, 8.468, 0.188], [0.234, 5.435, 8.121], [4.534, 0.571, 6.995], [10.191, 8.407, 2.202], [5.671, 8.924, 6.279], [2.617, 5.678, 0.167], [8.077, 4.177, 5.894], [2.916, 3.639, 5.119], [1.964, 10.105, 7.496], [10.557, 6.012, 0.172], [2.162, 2.925, 2.852], [2.571, 0.015, 2.256], [8.659, 4.353, 1.076], [0.098, 2.954, 8.851], [0.193, 3.374, 5.797], [8.834, 8.203, 10.417], [7.87, 1.536, 4.885], [8.696, 7.721, 7.304], [4.829, 7.466, 3.629], [5.359, 4.749, 0.605], [1.302, 5.846, 5.468], [7.032, 0.226, 7.248], [2.386, 8.224, 2.627], [8.125, 10.222, 1.526], [6.405, 9.868, 3.893], [3.986, 10.256, 9.361], [3.236, 7.471, 8.826], [8.484, 5.284, 8.842], [3.522, 6.961, 6.216], [9.541, 10.184, 4.078], [6.798, 10.303, 9.768], [5.874, 7.868, 9.229], [4.881, 7.386, 0.942], [4.407, 1.896, 1.73], [0.534, 3.163, 0.845], [3.139, 9.271, 4.768], [9.26, 1.874, 7.239], [7.255, 6.297, 0.492], [0.843, 8.288, 4.823], [7.366, 7.873, 2.324], [7.659, 5.522, 3.202], [8.012, 2.167, 0.024], [5.769, 2.804, 5.2], [9.647, 3.039, 3.528], [2.187, 1.973, 7.313], [0.049, 5.686, 2.785], [1.328, 0.352, 10.005], [2.722, 2.726, 10.08], [2.543, 5.652, 3.092], [4.475, 3.17, 7.445], [1.216, 0.778, 4.618], [8.256, 8.149, 4.665], [10.22, 10.471, 6.592], [6.051, 5.827, 5.799], [5.435, 4.326, 3.262], [4.291, 0.863, 4.295], [5.751, 5.196, 8.7], [0.689, 7.991, 8.064], [0.102, 0.717, 1.798]], "Zr": [[5.586, 9.546, 8.185], [0.451, 1.012, 8.2], [9.451, 3.956, 7.406], [6.142, 0.647, 5.426], [6.779, 8.545, 0.419], [4.122, 2.865, 3.585], [8.951, 6.382, 1.778], [1.965, 6.503, 7.345], [9.832, 1.485, 5.199], [4.236, 9.59, 2.977], [1.029, 4.314, 4.063], [2.798, 0.324, 5.852], [9.574, 6.989, 8.919], [7.379, 3.598, 4.021], [1.19, 4.369, 9.849], [6.338, 7.596, 5.054], [2.081, 1.727, 1.213], [6.15, 4.241, 6.938], [3.966, 1.742, 8.818], [6.245, 1.18, 1.003], [7.155, 4.318, 10.132], [1.488, 6.709, 1.535], [5.826, 6.01, 2.178], [10.075, 9.774, 0.482], [9.774, 8.678, 5.914]]}}, "run_times": ["melt and quench on the learned potential PET-MAD-S 1.6 (with VASP's single points, to correct its pressure), 6 runs (98 to 101 atoms): 6,489 to 8,730 s each on 4 vCPUs (AMD EPYC).", "r²SCAN+rVV10 relaxation in VASP, 6 runs (98 to 101 atoms): 194 to 548 s each on 16 vCPUs (AMD EPYC, Intel Xeon).", "r²SCAN response to a field in VASP, 4 runs (98 to 101 atoms): 1,049 to 1,848 s each on 16 vCPUs (AMD EPYC, Intel Xeon).", "r²SCAN+rVV10 force constants in VASP, 4 runs (98 to 101 atoms): 303 to 694 s each on 16 vCPUs (AMD EPYC, Intel Xeon).", "r²SCAN+rVV10 elastic constants in VASP, 6 runs (98 to 101 atoms): 587 to 2,072 s each on 16 vCPUs (AMD EPYC, Intel Xeon).", "HSE06 levels in VASP, 4 runs (98 to 101 atoms): 265 to 450 s each on 16 vCPUs (AMD EPYC, Intel Xeon).", "r²SCAN optical spectrum in VASP, 4 runs (98 to 101 atoms): 324 to 689 s each on 16 vCPUs (AMD EPYC, Intel Xeon)."]}